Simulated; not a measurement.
{"step": "CH3CCH* + O* → CH2CCH* + OH*", "face": "Mo(110)", "about": "Part of a network of reactions for the thermal atomic layer deposition of Mo on itself. The slab was cut from the crystal at rev-vdW-DF2's lattice (a = 3.149 Å), and is 6.7 Å thick, with its lowest 50% of atoms held. In rev-vdW-DF2's tests of this slab with Cl, CO and an adatom, a finer k-mesh than the energies' moved an energy of adsorption by up to 0.03 eV (1.5%), a wider cell (where the site was the same) by 0.02 eV (0.8%), and more held layers by 0.02 eV (0.9%), where the percentages are of those energies' mean size. ", "method": "Plane-wave PAW DFT in our DFT code. rev-vdW-DF2 made the structures and vibrations, from starts that learned potentials proposed, and r²SCAN+rVV10, optB88-vdW and RPBE are single points on those structures. optB88-vdW is close kin to rev-vdW-DF2, so their agreement shows little, and RPBE has no dispersion, so it binds large fragments too weakly. A star marks what is adsorbed. Each fragment is alone in its cell on a clean face, where a film that grows is crowded and rough. Energies are electronic, with no zero-point energy unless they say so. The slab is Mo64, with its lowest 32 atoms held, in a cell of 1.12 nm² by 22.5 Å, with a dipole correction. Its k-mesh is 2×2 shifted for structures and 3×3 for energies, which are extrapolated from a Gaussian smearing of 0.2 eV. Each energy had a search for lower electronic states. rev-vdW-DF2's also tested for a magnet, and the other methods have spin only where it found one. Wavenumbers are with the slab held still, so by the reduced mass the stretch of a bond to one of its atoms is too low, by up to about half where that atom is much the lighter. Reactants and products are each at their lowest found, and apart, from runs that aren't among those timed here. Atoms count as bonded within 1.22 times the sum of their covalent radii plus 0.1 Å, and hollows of different stacking aren't told apart.", "search": "The learned potential PET-MAD began 18 scans and 40 guesses with the bonds half made, and refined the lowest, which it also tried at 24 other places. Another learned potential climbed from 32 copies of the lowest tops. DFT tried 4 of the lowest paths, and a lower one may exist. Moves between sites and conformers are taken to be faster than the step. One calculator jumped between all these structures, which is the likely cause of any warning on its trajectory's energy.", "known_errors": ["Against 15 barriers of small molecules on Ru, Rh, Ir and NiAl, derived from measurements (three are those of functionals that match molecular beams, one of them RPBE), the mean absolute error was 0.41 eV (46% of the mean size) in rev-vdW-DF2, 0.50 (55%) in r²SCAN+rVV10, 0.35 (39%) in optB88-vdW and 0.16 (18%) in RPBE. On average rev-vdW-DF2 put the 7 from the gas 0.56 eV (77%) too low, the 5 splittings on the surface 0.29 eV (31%) too low and the 3 recombinations 0.28 eV (22%) too high. In rev-vdW-DF2, 29 differences between them of over 0.2 eV (0.87 on average) were 58% off, and 86% had the right sign. So rev-vdW-DF2 missed our pass mark (0.2 eV and 25%, with differences under 50% off and 85% right in sign). RPBE met it. Trends between faces are barely tested. No measured case had a halogen, a precursor or a large ligand, or was on Mo or a silicide.", "A random 162 steps were searched again on PET-MAD alone, about three times as hard and from another seed. In rev-vdW-DF2 its top was over 0.1 eV lower (about 14% of a typical barrier) in 24, and that much higher in 11. Only 10 of the lower ones were converged saddles that lead to the products, and those were at most 0.5 eV lower.", "As a test of the program alone, VASP made r²SCAN+rVV10 single points on the same structures for 1099 steps of smaller fragments without spin. Its barriers differed from our DFT code's by a mean 0.004 eV (0.6% of their mean size), and by at most 0.03."], "outcome": "The top is a saddle that was converged on DFT's forces, with a negative curvature along its mode. DFT relaxations from its two sides gave the structures before and after it. Those could stop at 0.05 eV/Å, so either may be a shelf and no true minimum.", "top_above_the_reactants_eV": {"rev-vdW-DF2": 1.72, "r²SCAN+rVV10": 1.81, "optB88-vdW": 1.81, "RPBE": 1.84, "range": "0.12 eV, 7% of their mean size (0.09 eV without RPBE)"}, "reaction_energy_eV": {"rev-vdW-DF2": 1.23, "r²SCAN+rVV10": 1.27, "optB88-vdW": 1.28, "RPBE": 1.32, "range": "0.09 eV, 7% of their mean size (0.05 eV without RPBE)", "signs": "agree"}, "rates": {"about": "By transition-state theory, at kT/h over the highest in free energy of the top and the two sides, with no tunnelling, diffusion or count of equivalent paths. Where two fragments meet, a constant is per site, and is to be multiplied by both coverages. The adsorbate's atoms vibrate harmonically on a rigid slab, with imaginary modes and those under 50 cm⁻¹ raised to that, which understates the entropy of what is loosely bound.", "°C": [200, 300, 400], "forward": {"rev-vdW-DF2_zero_point_change_to_the_top_eV": -0.15, "rev-vdW-DF2_prefactor_over_the_top_at_300_°C_per_s": "3.8e+12", "log10_rate_constant_per_s": {"rev-vdW-DF2": [-4.1, -1.2, 0.9], "r²SCAN+rVV10": [-5.1, -2.0, 0.2], "optB88-vdW": [-5.1, -2.0, 0.2], "RPBE": [-5.4, -2.3, 0.0], "range": [1.3, 1.1, 0.9], "range_without_RPBE": [1.0, 0.8, 0.7]}}, "backward": {"rev-vdW-DF2_zero_point_change_to_the_top_eV": -0.12, "rev-vdW-DF2_prefactor_over_the_top_at_300_°C_per_s": "5.0e+12", "log10_rate_constant_per_s": {"rev-vdW-DF2": [8.7, 9.4, 9.9], "r²SCAN+rVV10": [8.2, 9.0, 9.6], "optB88-vdW": [8.3, 9.0, 9.6], "RPBE": [8.4, 9.2, 9.7], "range": [0.5, 0.4, 0.3], "range_without_RPBE": [0.5, 0.4, 0.3]}}}, "in_rev-vdW-DF2": {"apart": {"CH3CCH*": "C to 3 Mo (×2)", "O*": "O to 3 Mo", "CH2CCH*": "C to 3 Mo (×2); C to 1 Mo", "OH*": "O to 3 Mo"}, "along_the_path": {"before": {"eV_against_the_top_on_the_structures_mesh": -1.58, "parting_C4–H6_Å": 1.1, "forming_H6–O8_Å": 2.65, "bonded": "C to 3 Mo (×2); O to 3 Mo"}, "top": {"eV_against_the_top_on_the_structures_mesh": 0.0, "parting_C4–H6_Å": 1.5, "forming_H6–O8_Å": 1.18, "bonded": "C to 3 Mo (×2); C to 1 Mo; O to 2 Mo"}, "after": {"eV_against_the_top_on_the_structures_mesh": -0.52, "parting_C4–H6_Å": 3.57, "forming_H6–O8_Å": 0.97, "bonded": "C to 3 Mo (×2); C to 1 Mo; O to 3 Mo"}}, "at_the_top": {"bonds_to_the_slab_Å": {"C1–Mo(s)": [2.16, 2.32, 2.34], "C3–Mo(s)": [2.14, 2.23, 2.35], "C4–Mo(s)": [2.4], "O8–Mo(s)": [2.04, 2.06]}, "own_bonds_Å": {"C1–H2": 1.1, "C1–C3": 1.42, "C3–C4": 1.46, "C4–H5": 1.09, "C4–H7": 1.1, "H6–O8": 1.18}, "bader_charge_e": -1.99, "bader_charges_e": {"C1": -0.59, "H2": 0.06, "C3": -0.58, "C4": -0.28, "H5": 0.04, "H6": 0.43, "H7": 0.05, "O8": -1.11}, "work_function_eV": {"clean": 4.84, "with_it": 4.52}, "d_band_centre_of_the_bonded_atoms_when_clean_eV": -0.21, "largest_move_of_a_slab_atom_Å": 0.13, "wavenumbers_cm-1": "1228i 107 235 295 309 329 357 404 422 527 577 624 764 864 905 985 1050 1184 1307 1350 1388 2922 2933 3038", "structure_Å": "C1 0.00 0.00 1.58; H2 -0.40 0.27 2.57; C3 1.19 -0.76 1.53; C4 2.05 -1.49 2.46; H5 2.89 -0.95 2.90; H6 2.21 -2.90 1.97; H7 1.48 -2.04 3.24; O8 2.01 -3.96 1.49; Mo(s) 1.52 0.86 0.03; Mo(s) -0.36 -1.71 0.05; Mo(s) -1.25 0.87 0.06; Mo(s) 2.47 -1.71 0.10; Mo(s) 3.41 -4.38 0.04; Mo(s) 0.55 -4.25 0.10"}}, "run_times": ["a search for a fragment's poses with the learned potential PET-MAD (71 atoms): 104 s on 16 vCPUs (AMD EPYC).", "a search for a step's saddles with the learned potential PET-MAD (72 atoms): 897 s on 16 vCPUs (AMD EPYC).", "rev-vdW-DF2 search for a saddle and its ends in our DFT code, with the learned potential PET-MAD choosing the steps, 2 runs (72 atoms): 748 to 1,310 s each on 16 vCPUs (AMD EPYC).", "rev-vdW-DF2 relaxation of a slab in our DFT code (64 atoms): 29 s on 16 vCPUs (AMD EPYC).", "rev-vdW-DF2 single point on a slab in our DFT code, with a search for lower electronic states, 3 runs (64 to 72 atoms): 19 to 382 s each on 16 vCPUs (AMD EPYC).", "r²SCAN+rVV10 single point on a slab in our DFT code, with a search for lower electronic states, 2 runs (64 to 72 atoms): 123 to 161 s each on 16 vCPUs (AMD EPYC).", "optB88-vdW single point on a slab in our DFT code, with a search for lower electronic states, 2 runs (64 to 72 atoms): 37 to 66 s each on 16 vCPUs (AMD EPYC).", "RPBE single point on a slab in our DFT code, with a search for lower electronic states, 2 runs (64 to 72 atoms): 32 to 46 s each on 16 vCPUs (AMD EPYC).", "searches for saddles and their ends with a learned potential, and not DFT (72 atoms): 8 s on one shared H100.", "rev-vdW-DF2 force constants of an adsorbate by finite differences in our DFT code, 2 runs (72 atoms): 406 to 496 s each on 16 vCPUs (AMD EPYC)."]}